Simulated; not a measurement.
{"material": "amorphous SiO₂/largely crystalline HfO₂ with an oxide layer of Sm", "family": "dipole layers between amorphous silica and largely crystalline hafnia", "design": {"dopant": "Sm", "codopant": null, "share": 50}, "added_cations_1e14_per_cm2": {"Sm": 7.26}, "method": "Learned potentials made this structure. NEP89 quenched the two films, and PET-MAD relaxed them, and then, with every mass set to 25 u, melted the middle of the stack at 5000 K, held it at 3200 K for 4.5 ps, cooled it to 1400 K in 9 ps and then to 100 K, and relaxed it. r²SCAN in our DFT code at 500 eV (PAW, Γ point, dipole correction) then relaxed it for up to 12 steps, towards 0.12 eV/Å. Atoms tagged 0 stayed where the potentials put them, and those tagged 2 moved as one body. The undoped stacks' and crystalline oxides' values were calculated beforehand in our DFT code, with the same PAW files. A threshold shift is the vacuum step of a blank, which is the same stack with a layer of HfO₂, less this stack's. The learned potential is poor for open 4f shells, so it melted Y in place of Sm, and only the DFT relaxation tells the two apart. There Sm is trivalent, with its 4f electrons held in the core, so their levels are left out of the gap.", "check_against_measurements": "This method missed its check: for six elements, differences between mean shifts were 0.32 V off, where 0.25 was allowed and predicting no change gives 0.44. That supports a large change's direction, and not its size. The other quantities are unchecked. No measured shift was compared for Sm.", "limits": "There is no silicon channel, gate metal or fixed charge, and the layer was put at the interface by hand. The potentials have no explicit long-range electrostatics. PET-MAD's energies favour large dipoles more than r²SCAN's do, so it probably exaggerates differences between layers. The slab's free faces can set its gap. The melt's height is fixed by an assumed volume for each oxide, which the added thickness mostly repeats.", "note": "This is one small glass. Its step scatters from glass to glass by 0.6 to 1.2 V, depending on the layer, so only the mean of many is a prediction. A state's shares are as our DFT code divides it among the atoms, and another division would give other shares.", "caution": "Some of these results are doubtful; see the notes after them.", "zero_of_the_shifts": "The blank only adds HfO₂ to HfO₂, which should shift nothing, yet its vacuum step lies 0.26 ± 0.05 V from that of the stack with no layer, for an unknown cause. So the zero of these shifts is unsure by about that much, and those from the blank were mostly more negative than the measured ones.", "threshold_shift_of_all_cells_V": {"mean": -0.612, "standard_error": 0.08, "cells": 127, "mean_from_the_stack_with_no_layer": -0.344}, "r2SCAN": {"vacuum_step_hafnia_less_silica_eV": -0.832, "slab_gap_eV": 3.891, "highest_filled_state_shares": {"O": 0.94, "Si": 0.06, "Hf": 0.0, "Sm": 0.01}, "lowest_empty_state_shares": {"O": 0.45, "Si": 0.01, "Hf": 0.48, "Sm": 0.06}, "threshold_shift_V": -1.022, "largest_force_left_eV_per_angstrom": 0.058, "dopants": {"Sm": {"effective_coordination_number": 5.42, "oxygen_bond_angstrom": 2.326, "share_of_its_oxygens_on_Si": 0.48, "share_of_its_oxygens_on_Hf": 0.52}}, "Si_O_Si_bridges": 41, "oxygens_on_one_Si": 13, "O_O_bonds": 0}, "structure_from_the_learned_potentials": {"cell_angstrom": [10.5, 10.5, 29.0], "elements": "O O O O O O O O O O Si O O Si O Si O Si Si Si O O Si O Si Si O O O O O O O O O Si Si Si Si O O O O Si Si Si Si O O O O O O Si O Si Si Si O Si Si O O O Si O O O O O O O Hf O O Hf O O O Hf Hf O Hf O Hf Hf Hf Hf O Hf O O Hf O O O Hf Hf Hf O O O O O O O O O O O O Hf Hf O Hf Hf O O O Hf O O Hf O O O O O Hf O O O O O O Hf O O Hf O O O O Hf O O O Sm Sm O O O Sm Sm Sm O O Sm O O Sm O O Sm", "tags": "00000010100110011001011100111000000101111111001101010010101110101011111111121122221111221121212211222221111222121122121111112121212212212211222211111111111111111111", "positions_angstrom": [[5.554, 1.892, 6.126], [6.562, 4.452, 5.618], [10.26, 9.547, 7.563], [0.335, 1.472, 8.682], [4.855, 10.169, 7.49], [3.696, 0.195, 5.15], [9.409, 4.219, 13.9], [0.95, 10.071, 5.237], [0.86, 0.467, 14.852], [6.982, 8.707, 7.591], [5.445, 3.518, 6.42], [2.706, 7.778, 12.999], [3.351, 9.363, 10.894], [2.313, 3.588, 6.054], [0.058, 5.784, 7.829], [4.744, 6.686, 9.854], [1.325, 5.869, 11.975], [0.138, 5.9, 6.214], [1.889, 1.726, 8.286], [3.981, 8.5, 12.176], [4.656, 7.613, 8.396], [9.42, 7.751, 9.435], [1.462, 6.79, 13.362], [6.076, 5.782, 9.733], [2.177, 0.62, 5.61], [10.296, 10.442, 8.892], [7.645, 3.606, 12.265], [1.993, 0.436, 12.216], [7.551, 3.613, 9.76], [8.821, 9.131, 5.533], [3.919, 3.954, 5.962], [5.776, 3.847, 8.01], [0.394, 7.495, 5.865], [2.238, 0.575, 7.218], [6.264, 9.827, 5.35], [7.471, 10.369, 10.347], [7.304, 8.705, 5.978], [2.174, 10.417, 10.645], [9.822, 6.311, 9.164], [0.01, 7.491, 13.515], [8.77, 0.036, 9.406], [8.268, 8.573, 13.91], [4.877, 7.467, 11.277], [2.661, 5.057, 11.364], [7.601, 5.665, 6.06], [6.919, 4.729, 8.814], [7.886, 4.659, 13.488], [4.852, 9.287, 13.247], [7.612, 5.646, 7.683], [3.38, 5.806, 10.108], [9.173, 5.46, 5.614], [0.698, 2.4, 13.002], [2.057, 3.175, 7.601], [10.387, 9.056, 6.021], [0.842, 9.822, 9.993], [5.102, 0.3, 6.006], [8.489, 9.986, 13.066], [5.566, 8.991, 8.356], [1.961, 3.678, 10.902], [0.73, 0.838, 13.259], [6.796, 2.896, 11.04], [7.103, 7.134, 5.523], [7.778, 9.55, 11.697], [1.957, 2.213, 5.187], [8.985, 7.123, 13.979], [1.336, 4.87, 5.704], [6.128, 9.678, 9.725], [9.989, 10.46, 12.701], [3.484, 4.636, 12.715], [9.694, 5.091, 10.134], [2.665, 1.224, 9.723], [7.203, 1.353, 10.919], [6.334, 5.675, 16.351], [2.577, 4.342, 18.924], [8.392, 7.119, 20.189], [1.378, 7.305, 22.318], [8.333, 4.552, 19.93], [10.11, 1.678, 18.123], [8.378, 5.939, 23.794], [10.128, 4.64, 23.423], [4.88, 2.056, 22.321], [4.88, 5.936, 23.79], [9.933, 5.852, 19.722], [8.519, 1.84, 20.196], [3.367, 5.965, 19.752], [8.373, 8.494, 18.119], [6.626, 9.888, 23.42], [6.631, 4.643, 23.421], [8.201, 6.168, 12.896], [6.44, 0.254, 19.676], [6.626, 8.416, 22.028], [5.026, 7.115, 20.166], [1.377, 2.054, 22.322], [1.356, 6.857, 20.145], [1.377, 8.745, 23.843], [8.376, 0.686, 23.797], [4.547, 8.716, 17.711], [10.063, 0.412, 19.722], [10.126, 9.89, 23.421], [3.129, 3.165, 22.036], [10.128, 3.166, 22.035], [8.375, 8.745, 23.84], [4.881, 3.496, 23.847], [10.243, 9.629, 18.006], [1.355, 9.728, 20.047], [6.424, 9.161, 18.362], [4.522, 9.782, 19.554], [4.874, 0.686, 23.793], [10.128, 8.415, 22.031], [3.128, 8.417, 22.031], [3.037, 1.771, 17.953], [8.377, 7.304, 22.315], [1.325, 3.004, 18.276], [2.597, 9.708, 17.709], [4.877, 7.304, 22.316], [3.129, 4.64, 23.423], [1.336, 1.874, 20.115], [1.379, 5.935, 23.791], [10.252, 4.354, 18.31], [6.697, 5.779, 19.679], [10.148, 7.122, 18.158], [6.786, 4.32, 17.923], [1.29, 8.362, 18.573], [5.466, 7.518, 16.146], [8.379, 3.497, 23.847], [4.987, 4.664, 19.807], [10.125, 5.887, 21.835], [8.088, 9.549, 16.453], [8.378, 2.053, 22.322], [4.767, 1.728, 20.165], [1.377, 3.494, 23.85], [3.12, 0.638, 21.836], [5.229, 2.976, 11.223], [3.128, 5.889, 21.836], [10.124, 0.638, 21.837], [3.004, 0.52, 19.676], [4.878, 8.744, 23.844], [6.625, 0.638, 21.836], [8.348, 3.026, 18.468], [3.091, 7.255, 18.183], [1.375, 0.685, 23.795], [6.63, 5.888, 21.833], [6.631, 3.167, 22.033], [3.126, 9.891, 23.421], [1.49, 3.363, 16.284], [3.494, 2.19, 14.373], [7.247, 6.716, 17.927], [3.414, 2.411, 12.156], [10.341, 4.001, 11.82], [6.748, 4.741, 14.613], [6.711, 1.677, 18.289], [7.84, 0.491, 14.145], [9.293, 0.79, 16.062], [2.866, 0.762, 15.923], [3.147, 4.263, 14.988], [4.701, 10.147, 16.259], [4.61, 4.668, 16.533], [10.134, 4.657, 15.906], [8.344, 9.822, 19.736], [8.82, 6.476, 15.454], [4.89, 3.143, 18.343], [1.58, 5.811, 14.651], [8.784, 2.953, 16.434], [6.25, 9.354, 14.968]]}, "structure_after_r2SCAN": {"cell_angstrom": [10.5, 10.5, 29.0], "elements": "O O O O O O O O O O Si O O Si O Si O Si Si Si O O Si O Si Si O O O O O O O O O Si Si Si Si O O O O Si Si Si Si O O O O O O Si O Si Si Si O Si Si O O O Si O O O O O O O Hf O O Hf O O O Hf Hf O Hf O Hf Hf Hf Hf O Hf O O Hf O O O Hf Hf Hf O O O O O O O O O O O O Hf Hf O Hf Hf O O O Hf O O Hf O O O O O Hf O O O O O O Hf O O Hf O O O O Hf O O O Sm Sm O O O Sm Sm Sm O O Sm O O Sm O O Sm", "tags": "00000010100110011001011100111000000101111111001101010010101110101011111111121122221111221121212211222221111222121122121111112121212212212211222211111111111111111111", "positions_angstrom": [[5.554, 1.892, 6.126], [6.562, 4.452, 5.618], [10.26, 9.547, 7.563], [0.335, 1.472, 8.682], [4.855, 10.169, 7.49], [3.696, 0.195, 5.15], [9.486, 4.425, 13.665], [0.95, 10.071, 5.237], [1.043, 0.468, 14.697], [6.982, 8.707, 7.591], [5.445, 3.518, 6.42], [2.692, 7.851, 12.789], [3.411, 9.305, 10.658], [2.313, 3.588, 6.054], [0.058, 5.784, 7.829], [4.762, 6.672, 9.804], [1.314, 5.893, 11.763], [0.138, 5.9, 6.214], [1.889, 1.726, 8.286], [3.999, 8.536, 12.018], [4.656, 7.613, 8.396], [9.436, 7.887, 9.332], [1.496, 6.812, 13.133], [6.098, 5.766, 9.745], [2.177, 0.62, 5.61], [10.296, 10.442, 8.892], [7.682, 3.665, 12.15], [2.155, 0.351, 12.127], [7.648, 3.569, 9.647], [8.821, 9.131, 5.533], [3.919, 3.954, 5.962], [5.776, 3.847, 8.01], [0.394, 7.495, 5.865], [2.238, 0.575, 7.218], [6.264, 9.827, 5.35], [7.482, 10.391, 10.306], [7.304, 8.705, 5.978], [2.238, 10.375, 10.545], [9.774, 6.428, 9.093], [0.034, 7.453, 13.369], [8.762, 0.118, 9.357], [8.442, 8.719, 13.823], [4.898, 7.423, 11.239], [2.626, 5.084, 11.128], [7.601, 5.665, 6.06], [6.919, 4.729, 8.814], [7.912, 4.781, 13.33], [4.817, 9.413, 13.054], [7.612, 5.646, 7.683], [3.363, 5.848, 9.906], [9.173, 5.46, 5.614], [0.878, 2.378, 12.869], [2.057, 3.175, 7.601], [10.387, 9.056, 6.021], [0.86, 9.826, 9.967], [5.102, 0.3, 6.006], [8.662, 10.078, 12.921], [5.566, 8.991, 8.356], [1.943, 3.707, 10.653], [0.897, 0.812, 13.118], [6.857, 2.917, 10.936], [7.103, 7.134, 5.523], [7.871, 9.565, 11.624], [1.957, 2.213, 5.187], [8.985, 7.207, 13.797], [1.336, 4.87, 5.704], [6.133, 9.698, 9.715], [10.163, 10.47, 12.499], [3.527, 4.72, 12.426], [9.506, 5.268, 10.096], [2.7, 1.224, 9.681], [7.214, 1.358, 10.93], [6.677, 5.98, 16.184], [2.881, 4.654, 18.746], [8.732, 7.443, 20.003], [1.71, 7.64, 22.138], [8.66, 4.873, 19.767], [10.436, 1.984, 17.964], [8.71, 6.274, 23.614], [10.46, 4.975, 23.242], [5.212, 2.391, 22.141], [5.212, 6.271, 23.61], [10.254, 6.16, 19.542], [8.86, 2.172, 20.032], [3.686, 6.26, 19.577], [8.659, 8.789, 17.993], [6.958, 10.224, 23.24], [6.963, 4.978, 23.241], [8.104, 6.32, 12.749], [6.758, 0.572, 19.528], [6.958, 8.751, 21.848], [5.343, 7.442, 19.946], [1.709, 2.389, 22.142], [1.665, 7.175, 19.971], [1.709, 9.08, 23.663], [8.708, 1.022, 23.617], [4.864, 8.988, 17.636], [10.379, 0.722, 19.565], [10.458, 10.225, 23.241], [3.461, 3.5, 21.856], [10.46, 3.501, 21.854], [8.707, 9.08, 23.66], [5.213, 3.831, 23.667], [10.538, 9.932, 17.825], [1.638, 10.02, 19.905], [6.735, 9.469, 18.26], [4.844, 10.082, 19.455], [5.206, 1.022, 23.612], [10.46, 8.751, 21.851], [3.46, 8.752, 21.85], [3.322, 2.038, 17.846], [8.709, 7.639, 22.135], [1.646, 3.285, 18.132], [2.913, 9.993, 17.649], [5.209, 7.639, 22.136], [3.461, 4.975, 23.243], [1.658, 2.187, 19.956], [1.711, 6.27, 23.611], [10.573, 4.64, 18.14], [7.014, 6.09, 19.51], [10.454, 7.394, 17.944], [7.155, 4.643, 17.737], [1.583, 8.655, 18.419], [5.724, 7.789, 16.023], [8.711, 3.832, 23.667], [5.314, 4.981, 19.645], [10.457, 6.222, 21.655], [8.311, 9.733, 16.292], [8.71, 2.388, 22.142], [5.112, 2.022, 20.004], [1.709, 3.829, 23.67], [3.452, 0.973, 21.656], [5.302, 3.082, 10.983], [3.46, 6.224, 21.656], [10.456, 0.973, 21.657], [3.311, 0.791, 19.533], [5.209, 9.079, 23.664], [6.957, 0.973, 21.656], [8.685, 3.337, 18.311], [3.375, 7.543, 18.019], [1.707, 1.02, 23.615], [6.962, 6.223, 21.653], [6.963, 3.502, 21.853], [3.458, 10.226, 23.241], [1.842, 3.491, 16.109], [3.817, 2.36, 14.182], [7.526, 7.046, 17.781], [3.493, 2.428, 11.956], [10.275, 3.875, 11.564], [6.768, 4.824, 14.447], [7.097, 1.947, 18.106], [8.059, 0.674, 13.923], [9.536, 0.992, 15.931], [3.034, 1.039, 15.801], [3.553, 4.506, 14.764], [4.965, 10.44, 16.206], [4.912, 5.04, 16.426], [10.423, 4.896, 15.711], [8.669, 10.15, 19.589], [8.756, 6.57, 15.281], [5.211, 3.425, 18.126], [1.756, 5.901, 14.439], [9.052, 3.223, 16.266], [6.357, 9.615, 14.747]]}, "notes_on_the_results": {"known_limit": "Where our DFT code holds a lanthanide's 4f shell in the core, it uses pslibrary's PAW files with an added f projector. That projector was set by agreement with VASP, so a repeat in VASP isn't wholly independent. "}, "run_times": ["melt and quench of 2 cells with the learned potential PET-MAD, 64 runs (164 atoms): 2,172 to 5,386 s each on 4 vCPUs (AMD EPYC, Intel Xeon).", "r²SCAN relaxation in our DFT code, 128 runs (164 atoms): 154 to 1,190 s each on 16 vCPUs (AMD EPYC, Intel Xeon).", "HSE06 single point in our DFT code, 4 runs (164 atoms): 457 to 624 s each on 16 vCPUs (AMD EPYC)."]}